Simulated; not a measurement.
{"formula": "Sc2SnS", "space_group": "R3m", "property": "band gap", "method": {"name": "HSE06, without phonons or spin–orbit coupling", "program": "dft", "known_error": "In our tests HSE06 closed several narrow gaps, of up to 0.3 eV, and an optical one of 0.75 eV. A zero can also be false where the real crystal has a lower symmetry."}, "notes": ["The calculation keeps the crystal's symmetry, so it could miss a gap that needs orbitals or charges to order, or atoms to pair."], "values": {"band_gap_eV": 0.0, "band_gap_with_spin_orbit_eV": null}, "structure": {"cell": {"a": 3.559, "c": 22.667}, "sites": [["Sc", "3a", 0, 0, 0], ["Sc", "3a", 0, 0, 0.201], ["Sn", "3a", 0, 0, 0.433], ["S", "3a", 0, 0, 0.6015]], "relaxed_in": "r²SCAN", "starting_structure": "a calculated one from the Alexandria database"}, "ground_state": {"method": "r²SCAN", "program": "dft", "energy_above_hull_meV_per_atom": 79, "band_gap_eV": 0.0, "band_gap_with_spin_orbit_eV": 0.0, "magnetic_order": "none"}, "notes_on_the_results": {"notes": ["HSE06 with spin–orbit coupling wasn't run, since so plain a metal would have no gap with it either."]}, "run_times": {"this_property": ["HSE06 single point with band energies (4 atoms, 256 k-points, bands at 4 k-points): 29 s on 16 vCPUs (AMD EPYC)."]}}